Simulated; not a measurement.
{"formula": "Zr3O3N2", "space_group": "Cmc2_1", "property": "lattice thermal conductivity", "of": {"temperature_K": 300}, "method": {"name": "the phonons' Boltzmann equation with three-phonon, four-phonon and isotope scattering, and wave-like tunnelling between branches, on forces from r²SCAN", "program": "The DFT code, phono3py 4.13 and FourPhonon 1.3, with our own scripts for the force constants", "known_error": "In our test of r²SCAN near 300 K on 44 crystals that are bonded in three dimensions, it lay typically 13% above single crystals' measured values and 50% above polycrystals', and one in ten was off by a factor of 2."}, "notes": ["The crystal is taken as perfectly ordered, and any mixing of its elements on one kind of site, as in a solid solution, would usually lower the conductivity, and greatly if their masses differ widely.", "The conductivity is a mean over directions, for the perfect lattice as it is at 0 K, whether or not that survives to this temperature.", "The force constants were fitted to the forces in 86 randomly displaced supercells, with Born charges found by perturbation theory with r²SCAN.", "The strongest bonds set the cubic forces' share, which says little of a loosely held atom.", "The carriers' medians are weighted by the heat that each mode carries, and that of the free path needn't be the product of the other two. These medians follow whichever modes still carry the heat, so more scattering can raise them.", "Branches are counted from the lowest at each wavevector.", "The phonons' mesh has 550 wavevectors, and a listed mode's share of the heat is that of all its equivalent wavevectors together. The modes nearest Γ also stand for the longer waves that the mesh misses, so their shares, and those of the lowest frequencies, depend on the mesh.", "Tunnelling between branches is in the conductivity, and is left out of the shares of the heat and of the medians.", "An element's sites are numbered in the order in which the structure lists them.", "Wavevectors q are in the reciprocal axes of the conventional cell. After ≡ comes the shortest equivalent one.", "The remaining notes are on the crystal's structure and ground state.", "The gap in r²SCAN is typically 20 to 30% too narrow, by our tests."], "values": {"conductivity_W_per_m_K": 9.9, "conductivity_by_axis_W_per_m_K": {"a": 11, "b": 8.1, "c": 11}, "isotopically_pure_conductivity_W_per_m_K": 10, "conductivity_in_100_nm_grains_W_per_m_K": 5.9, "conductivity_by_axis_within_one_100_nm_grain_W_per_m_K": {"a": 7.1, "b": 4.6, "c": 6.1}, "frequency_below_which_heat_is_carried_in_100_nm_grains_cm-1": {"50%": 95, "90%": 270}, "percent_of_heat_by_the_lowest_three_branches_in_100_nm_grains": 58, "lattice_thermal_diffusivity_mm2_per_s": 4.6, "isochoric_heat_capacity_MJ_per_m3_K": 2.18, "heat_carriers": {"median_free_path_nm": 62, "median_speed_km_per_s": 3.5, "median_lifetime_ps": 15, "percent_of_heat_capacity_that_carries_half_the_heat": 0.86}, "frequency_below_which_heat_is_carried_cm-1": {"50%": 69, "90%": 214}, "percent_of_heat_by_frequency_cm-1": {"0 to 50": 32, "50 to 100": 39, "100 to 150": 12, "150 to 200": 5, "200 to 250": 5, "250 to 300": 2, "over 300": 5}, "percent_of_heat_by_branch": {"1": 34, "2": 22, "3": 17, "4": 4, "5": 3, "6": 1, "7 to 48": 18}, "modes_that_carry_the_most_heat": [{"branch": 1, "at": "q = (0, 1/5, 1/5)", "equivalent_wavevectors": 4, "frequency_cm-1": 30, "speed_km_per_s": 3.7, "lifetime_ps": 120, "percent_of_heat": 3.4}, {"branch": 2, "at": "q = (1/11, 1/5, 1/5)", "equivalent_wavevectors": 8, "frequency_cm-1": 47, "speed_km_per_s": 4.1, "lifetime_ps": 48, "percent_of_heat": 3.2}, {"branch": 1, "at": "q = (0, 0, 1/5)", "equivalent_wavevectors": 2, "frequency_cm-1": 26, "speed_km_per_s": 4.1, "lifetime_ps": 160, "percent_of_heat": 3.0}, {"branch": 2, "at": "q = (1/11, 0, 0)", "equivalent_wavevectors": 2, "frequency_cm-1": 31, "speed_km_per_s": 3.9, "lifetime_ps": 120, "percent_of_heat": 2.8}, {"branch": 1, "at": "q = (0, 1/5, 0)", "equivalent_wavevectors": 2, "frequency_cm-1": 15, "speed_km_per_s": 2.4, "lifetime_ps": 420, "percent_of_heat": 2.7}, {"branch": 1, "at": "q = (1/11, 0, 0)", "equivalent_wavevectors": 2, "frequency_cm-1": 17, "speed_km_per_s": 2.6, "lifetime_ps": 220, "percent_of_heat": 2.3}, {"branch": 2, "at": "q = (0, 1/5, 1/5)", "equivalent_wavevectors": 4, "frequency_cm-1": 40, "speed_km_per_s": 4.4, "lifetime_ps": 56, "percent_of_heat": 2.2}, {"branch": 3, "at": "q = (1/11, 1/5, 0)", "equivalent_wavevectors": 4, "frequency_cm-1": 69, "speed_km_per_s": 6.7, "lifetime_ps": 20, "percent_of_heat": 2.1}], "heat_capacity_weighted_anharmonic_linewidth_percent_of_frequency": 1.9, "cubic_forces_at_classical_thermal_displacements_percent_of_harmonic": 13, "four_phonon_percent_of_heat_carrying_phonons_scattering": 7, "tunnelling_percent_of_conductivity": 4}, "structure": {"cell": {"a": 3.966, "b": 10.741, "c": 10.794}, "sites": [["Zr", "4a", 0, 0.1352, 0], ["Zr", "4a", 0, 0.1372, 0.3839], ["Zr", "4a", 0, 0.1841, 0.69], ["O", "4a", 0, 0.0433, 0.822], ["O", "4a", 0, 0.245, 0.1793], ["O", "4a", 0, 0.308, 0.5203], ["N", "4a", 0, 0.048, 0.5524], ["N", "4a", 0, 0.2924, 0.8636]], "relaxed_in": "r²SCAN", "starting_structure": "a calculated one from the Materials Project"}, "ground_state": {"method": "r²SCAN", "program": "dft", "energy_above_hull_meV_per_atom": 67, "magnetic_order": "none"}, "notes_on_the_results": {"notes": ["The conductivity would be 8% higher without four-phonon scattering, and unchanged in the relaxation-time approximation.", "Our own correction for the longest sound waves, which phono3py's mesh samples poorly, gives 13% of the conductivity.", "The grains' walls are taken to scatter every phonon. The conductivity in grains includes 0.43 W/(m K) of tunnelling, which was calculated again with the walls' scattering added to the modes' widths. The values by axis within one grain include tunnelling.", "Tunnelling isn't calculated again for the mean values without four-phonon scattering and with one isotope of each element, but is held at 0.42 W/(m K).", "By the fitted force constants, the lowest optical mode at Γ is 106 cm⁻¹, moving the atoms mostly along a, with 76% of its kinetic energy on Zr (42% on Zr2 and 30% on Zr1) and 17% on O (15% on O1); and the lowest mode of the waves that double the cell, at the zone-boundary point q = (1, 0, 0) ≡ (0, 1, 0), is 54 cm⁻¹, moving the atoms mostly along a, with 83% of its kinetic energy on Zr (30% on Zr3 and 27% on Zr1) and 11% on O. A mode can be low because its atoms are heavy, so these shares needn't show which atom is held most loosely.", "A separate calculation of its harmonic spectrum, by frozen waves, found no imaginary mode at its own wavevectors.", "The remaining notes are on the crystal's structure and ground state.", "Another structure of this formula, one from the Materials Project in space group Cm, lies 64 meV per atom below the crystal."]}, "run_times": {"this_property": ["Drawing of randomly displaced supercells: 2 s on 4 vCPUs (AMD EPYC).", "r²SCAN single point, 16 runs: from 19 s to 29 s (both of those: 80 atoms, 2 k-points) on 4 vCPUs (AMD EPYC), summing to 6.2 min.", "r²SCAN single point, 74 runs: from 7 s (80 atoms, 3 k-points) to 24 s (80 atoms, 2×2×2 k-mesh) on 16 vCPUs, summing to 15 min.", "r²SCAN DFPT permittivity and Born charges with their ground state (16 atoms, 48 k-points, further k-points of its own for the field's response): 16 s on 16 vCPUs (AMD EPYC).", "phono3py and FourPhonon, phonon Boltzmann transport with three-phonon scattering and randomly sampled four-phonon processes, after a fit of force constants to given forces (16 atoms, 550 three-phonon q-points): 9.3 min on 16 vCPUs (AMD EPYC).", "Together these used 7.0 vCPU-hours."]}}